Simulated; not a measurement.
{"step": "C6H6* → cyclo[CCHCHCHCHCH]* + H*", "covered_by": "Si*, 24 in the cell, or 17.7 a nm²", "abbreviations": {"C6H6": "benzene, C6H6"}, "face": "Mo₃Si(110)", "about": "Part of a network of reactions for the thermal atomic layer deposition of Mo3Si on itself. The slab was cut from the crystal at rev-vdW-DF2's lattice (a = 4.891 Å), and is 6.7 Å thick, with its lowest 44% of atoms held and Si outermost. In rev-vdW-DF2 it had the lowest surface energy of 15 endings of 5 low-index faces that aren't polar, each in its smallest cell, at chemical potentials midway between those of the film's equilibria with its two neighbouring solids. In rev-vdW-DF2's tests of this slab with Cl, CO and an adatom, a finer k-mesh than the energies' moved an energy of adsorption by up to 0.008 eV (0.5%), a wider cell (where the site was the same) by 0.005 eV (0.3%), and more held layers by 0.05 eV (3.1%), where the percentages are of those energies' mean size.", "method": "Plane-wave PAW DFT in our DFT code. rev-vdW-DF2 made the structures and vibrations, from starts that learned potentials proposed, and r²SCAN+rVV10, optB88-vdW and RPBE are single points on those structures. optB88-vdW is close kin to rev-vdW-DF2, so their agreement shows little. RPBE has no dispersion, so it binds large fragments too weakly, to the slab and to each other. A star marks what is adsorbed. Energies are electronic, with no zero-point energy unless they say so. PET-MAD ran with D3 dispersion. The slab is Mo48Si24, with its lowest 32 atoms held, in a cell of 1.35 nm² by 27.5 Å, with a dipole correction. Its k-mesh is 2×2 shifted for structures and 3×3 shifted for energies, which are extrapolated from a Gaussian smearing of 0.2 eV. Each energy had a search for lower electronic states. rev-vdW-DF2's also tested for a magnet, and the other methods have spin only where it found one. In a bond or a structure the slab's atoms are marked (s) and the layer's (l), and z is from the slab's highest atom under the layer alone. Atoms count as bonded within 1.22 times the sum of their covalent radii plus 0.1 Å, and hollows of different stacking aren't told apart. Wavenumbers are with the slab held still, so by the reduced mass the stretch of a bond to one of its atoms is too low, by up to about half where that atom is much the lighter. The layer is held still too, so the stretch of a heavy atom's bond to one of its light atoms can be several times too low. The layer serves as the surface. Its atoms stay near their places in the lowest arrangement found in which all touch the slab, and none of the slab's moves by over about 1.8 Å. Each energy is taken against that layer alone. Whatever the equation names is added to the whole layer. Whether such a layer would form, or last at a process's temperature, isn't tested here. Each reactant and product is at its lowest found, in a cell of its own with the whole layer.", "the_layer_alone_in_rev-vdW-DF2": {"copies_by_their_bonds": {"Si to 1 Si": 7, "Si to 3 Mo and 2 Si": 5, "Si to 2 Mo and 2 Si": 4, "Si to 1 Mo": 3, "Si to 2 Mo and 1 Si": 2, "Si to 3 Mo and 1 Si": 2, "Si to 3 Mo and 3 Si": 1}, "contacts_of_bonding_length_between_copies": {"Si–Si": 40}}, "search": "The learned potential PET-MAD began 18 scans and 40 guesses with the bonds half made, and refined the lowest. DFT tried 2 of its lowest paths, and a lower one may exist. Moves between sites are taken to be faster than the step.", "known_errors": ["Against 15 barriers of small molecules on Ru, Rh, Ir and NiAl, derived from measurements (three are those of functionals that match molecular beams, one of them RPBE), the mean absolute error was 0.41 eV (46% of the mean size) in rev-vdW-DF2, 0.50 (55%) in r²SCAN+rVV10, 0.35 (39%) in optB88-vdW and 0.16 (18%) in RPBE. On average rev-vdW-DF2 put the 7 from the gas 0.56 eV (77%) too low, the 5 splittings on the surface 0.29 eV (31%) too low and the 3 recombinations 0.28 eV (22%) too high. In rev-vdW-DF2, 29 differences between them of over 0.2 eV (0.87 on average) were 58% off, and 86% had the right sign. So rev-vdW-DF2 missed our pass mark (0.2 eV and 25%, with differences under 50% off and 85% right in sign). RPBE met it. Trends between faces are barely tested. No measured case had a halogen, a precursor or a large ligand, or was on Mo or a silicide.", "That check is of clean faces. Among spectators only two values were checked, water's binding among O on Ru and CO's barrier to burning among O on Rh (with 0.44 of a layer, against the measured 0.5), and the mean absolute error was 0.18 eV (20% of the mean size) in rev-vdW-DF2, 0.33 (37%) in r²SCAN+rVV10, 0.18 (21%) in optB88-vdW and 0.27 (30%) in RPBE. These are too few for a pass.", "A lower arrangement may exist. A fragment that is no step's reactant has seldom had such a start.", "Of 161 random states and tops on covered faces, a search twice as long from another seed found one lower by over 0.1 eV for 29 (18%), by 1.12 eV at most, and only a higher one for 25. It found one for 1 of the 2 that had none.", "In 14 random cases with no spin in the narrower cells, VASP's r²SCAN+rVV10 gave the saddles' heights over their two ends within 0.008 eV of this program's on average (1.0% of their mean size), and 0.04 eV at worst."], "outcome": "The top is a saddle that was converged on DFT's forces, with a negative curvature along its mode. DFT relaxations from its two sides gave the structures before and after it. Those could stop at 0.05 eV/Å, so either may be a shelf and no true minimum.", "top_above_the_reactants_eV": {"covered": {"rev-vdW-DF2": 1.09, "r²SCAN+rVV10": 0.98, "optB88-vdW": 1.2, "RPBE": 0.91, "range": "0.29 eV, 28% of their mean size (0.22 eV without RPBE)"}, "clean": {"rev-vdW-DF2": 1.01, "r²SCAN+rVV10": 1.11, "optB88-vdW": 1.09, "RPBE": 1.06}}, "top_above_the_free_molecule_eV": {"covered": {"rev-vdW-DF2": 0.46, "r²SCAN+rVV10": 0.33, "optB88-vdW": 0.45, "RPBE": 1.22, "range": "0.89 eV, 145% of their mean size (0.13 eV without RPBE)", "signs": "agree"}, "clean": {"rev-vdW-DF2": 0.49, "r²SCAN+rVV10": 0.53, "optB88-vdW": 0.48, "RPBE": 1.31}}, "top_above_the_products_eV": {"covered": {"rev-vdW-DF2": 1.19, "r²SCAN+rVV10": 1.35, "optB88-vdW": 1.22, "RPBE": 1.28, "range": "0.16 eV, 13% of their mean size (0.16 eV without RPBE)"}, "clean": {"rev-vdW-DF2": 0.81, "r²SCAN+rVV10": 0.91, "optB88-vdW": 0.71, "RPBE": 0.3}}, "reaction_energy_eV": {"covered": {"rev-vdW-DF2": -0.09, "r²SCAN+rVV10": -0.38, "optB88-vdW": -0.02, "RPBE": -0.37, "range": "0.36 eV, 167% of their mean size (0.36 eV without RPBE)", "signs": "too near zero to tell"}, "clean": {"rev-vdW-DF2": 0.2, "r²SCAN+rVV10": 0.2, "optB88-vdW": 0.38, "RPBE": 0.76}}, "rise_of_the_top_from_the_clean_face_eV": {"rev-vdW-DF2": -0.03, "r²SCAN+rVV10": -0.2, "optB88-vdW": -0.03, "RPBE": -0.08, "range": "0.17 eV, of values near zero (0.17 eV without RPBE)", "signs": "too near zero to tell"}, "rates": {"about": "By transition-state theory, at kT/h over the highest in free energy of the top and the two sides, with no tunnelling, diffusion or count of equivalent paths. Where two fragments meet, a constant is per site, and is to be multiplied by both coverages. The adsorbate's atoms vibrate harmonically on a rigid slab, with imaginary modes and those under 50 cm⁻¹ raised to that, which understates the entropy of what is loosely bound. They leave out the layer's own vibrations and the entropy of its arrangements.", "°C": [200, 300, 400], "forward": {"rev-vdW-DF2_zero_point_change_to_the_top_eV": -0.18, "rev-vdW-DF2_prefactor_over_the_top_at_300_°C_per_s": "6.6e+11", "log10_rate_constant_per_s": {"rev-vdW-DF2": [2.1, 3.8, 5.0], "r²SCAN+rVV10": [3.3, 4.8, 5.9], "optB88-vdW": [0.9, 2.9, 4.2], "RPBE": [4.0, 5.4, 6.4], "range": [3.1, 2.5, 2.2], "range_without_RPBE": [2.4, 1.9, 1.7]}}, "backward": {"rev-vdW-DF2_zero_point_change_to_the_top_eV": -0.08, "rev-vdW-DF2_prefactor_over_the_top_at_300_°C_per_s": "4.3e+12", "log10_rate_constant_per_s": {"rev-vdW-DF2": [0.8, 2.9, 4.4], "r²SCAN+rVV10": [-1.0, 1.4, 3.1], "optB88-vdW": [0.4, 2.6, 4.1], "RPBE": [-0.2, 2.1, 3.7], "range": [1.8, 1.5, 1.3], "range_without_RPBE": [1.8, 1.5, 1.3]}}, "from_the_gas": {"about": "Of an ideal gas that is trapped at every collision, and then either leaves or takes this step, on 15 sites a nm².", "collisions_per_site_and_s_at_10_Pa": [9100.0, 8300.0, 7700.0], "log10_chance_per_collision": {"rev-vdW-DF2": [-7.0, -6.2, -5.7], "r²SCAN+rVV10": [-5.6, -5.1, -4.7], "optB88-vdW": [-6.9, -6.2, -5.6], "RPBE": [-15.2, -13.0, -11.4], "range": [9.6, 7.9, 6.7], "range_without_RPBE": [1.4, 1.1, 1.0]}}}, "in_rev-vdW-DF2": {"apart": {"C6H6*": "no bond to the slab", "cyclo[CCHCHCHCHCH]*": "C to 1 Si", "H*": "H to 1 Si"}, "along_the_path": {"before": {"eV_against_the_top_on_the_structures_mesh": -0.93, "parting_C9–H10_Å": 1.09, "bonded": "no bond to the slab"}, "top": {"eV_against_the_top_on_the_structures_mesh": 0.0, "parting_C9–H10_Å": 1.34, "bonded": "C to 1 Si; H to 1 Si"}, "after": {"eV_against_the_top_on_the_structures_mesh": -0.92, "parting_C9–H10_Å": 2.64, "bonded": "C to 1 Si; H to 1 Si"}}, "at_the_top": {"bonds_to_the_slab_Å": {"C9–Si(l)": [1.99], "H10–Si(l)": [1.86]}, "own_bonds_Å": {"C1–C3": 1.4, "C3–C5": 1.4, "C5–C7": 1.39, "C7–C9": 1.44, "C9–H10": 1.34, "C1–C11": 1.38, "C9–C11": 1.44}, "bader_charge_e": -0.49, "bader_charges_e": {"C1": -0.01, "C3": -0.01, "C5": -0.01, "C7": -0.03, "C9": -0.58, "C11": -0.02}, "work_function_eV": {"the_layer_alone": 4.65, "with_it": 3.97}, "wavenumbers_cm-1": "788i 47 71 95 161 186 234 379 480 600 621 667 730 799 884 937 945 969 972 985 1001 1023 1084 1150 1179 1275 1328 1417 1442 1524 1569 3046 3049 3081 3086 3105", "structure_Å": "C1 0.00 0.00 6.47; H2 -0.27 0.83 7.12; C3 0.14 -1.29 7.00; H4 -0.02 -1.46 8.07; C5 0.49 -2.35 6.16; H6 0.60 -3.36 6.57; C7 0.68 -2.14 4.81; H8 0.96 -2.98 4.16; C9 0.56 -0.83 4.23; H10 1.71 -0.52 3.61; C11 0.19 0.23 5.12; H12 0.08 1.24 4.72; Si(l) -0.42 -0.86 2.49; Si(l) 3.17 -0.22 2.49"}}, "notes": ["In RPBE the reactant lies above the free molecule at this structure, so barriers and rates from that state mean little there."], "doubts": ["Some of these results are doubtful; see the notes after them."], "notes_on_the_results": {"doubts": ["cyclo[CCHCHCHCHCH]* moves distant atoms of the slab or the layer by up to 0.59 Å, so its energy may include a change of the face itself.", "H* moves an atom of the slab or the layer by 1.45 Å, so it doesn't simply lie on the face as that was cut."]}, "run_times": ["a search for a fragment's layers with the learned potential PET-MAD (104 atoms): 2,033 s on 16 vCPUs (AMD EPYC).", "anneals by molecular dynamics, and relaxations with a learned potential, and not DFT (96 atoms): 96 s on one shared H100.", "relaxations with a learned potential, and not DFT (96 atoms): 3 s on one shared H100.", "rev-vdW-DF2 relaxation of a slab in our DFT code, 5 runs (96 atoms): 80 to 278 s each on 16 vCPUs (AMD EPYC).", "rev-vdW-DF2 single point on a slab in our DFT code, with a search for lower electronic states, 4 runs (96 to 108 atoms): 53 to 1,365 s each on 16 vCPUs (AMD EPYC, Intel Xeon).", "a search for a fragment's poses with the learned potential PET-MAD (108 atoms): 1,736 s on 16 vCPUs (Intel Xeon).", "a search for a step's saddles with the learned potential PET-MAD (108 atoms): 1,845 s on 16 vCPUs (AMD EPYC).", "rev-vdW-DF2 search for a saddle and its ends in our DFT code, with the learned potential PET-MAD choosing the steps (108 atoms): 1,869 s on 16 vCPUs (Intel Xeon).", "r²SCAN+rVV10 single point on a slab in our DFT code, with a search for lower electronic states, 2 runs (96 to 108 atoms): 182 to 328 s each on 16 vCPUs (AMD EPYC, Intel Xeon).", "optB88-vdW single point on a slab in our DFT code, with a search for lower electronic states, 2 runs (96 to 108 atoms): 61 to 84 s each on 16 vCPUs (AMD EPYC, Intel Xeon).", "RPBE single point on a slab in our DFT code, with a search for lower electronic states, 2 runs (96 to 108 atoms): 76 to 87 s each on 16 vCPUs (AMD EPYC, Intel Xeon).", "rev-vdW-DF2 force constants of an adsorbate by finite differences in our DFT code, 2 runs (108 atoms): 1,390 to 1,484 s each on 16 vCPUs (Intel Xeon)."]}